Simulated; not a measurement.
{"fragment": "CH2NCH", "formula": "C2H3N", "face": "NiSi(010)", "about": "Part of a network of reactions for the thermal atomic layer deposition of NiSi on itself. The slab was cut from the crystal at rev-vdW-DF2's lattice (a = 5.156, b = 3.364, c = 5.600 Å), and is 6.7 Å thick, with its lowest 40% of atoms held and Ni and Si outermost. In rev-vdW-DF2 its surface energy is 16% above that of the lowest face that was tried, (111), at chemical potentials midway between those of the film's equilibria with its two neighbouring solids. In rev-vdW-DF2's tests of this slab with Cl, CO and an adatom, a finer k-mesh than the energies' moved an energy of adsorption by up to 0.01 eV (0.9%), a wider cell (where the site was the same) by 0.05 eV (3.9%), and more held layers by 0.03 eV (2.3%), where the percentages are of those energies' mean size. Large adsorbates in the wide cell also shift the top atoms sideways, by up to 0.5 Å, which those tests don't cover. ", "method": "Plane-wave PAW DFT. rev-vdW-DF2 made the structures and vibrations, from starts that learned potentials proposed, and r²SCAN+rVV10, optB88-vdW and RPBE are single points on those structures. optB88-vdW is close kin to rev-vdW-DF2, so their agreement shows little, and RPBE has no dispersion, so it binds large fragments too weakly. A star marks what is adsorbed. Each fragment is alone in its cell on a clean face, where a film that grows is crowded and rough. Energies are electronic, with no zero-point energy unless they say so. The slab is Ni40Si40, with its lowest 32 atoms held, in a cell of 1.16 nm² by 22.5 Å, with a dipole correction. Its k-mesh is 2×2 shifted for structures and 3×3 shifted for energies, which are extrapolated from a Gaussian smearing of 0.2 eV. Each energy had a search for lower electronic states. rev-vdW-DF2's also tested for a magnet, and the other methods have spin only where it found one. Free molecules and solids were relaxed in rev-vdW-DF2 too, in cells and meshes of their own, and each method has one cutoff for them and the slab. Atoms count as bonded within 1.22 times the sum of their covalent radii plus 0.1 Å, and hollows of different stacking aren't told apart. Wavenumbers are with the slab held still, so by the reduced mass the stretch of a bond to one of its atoms is too low, by up to about half where that atom is much the lighter.", "search": "The learned potential PET-MAD relaxed 112 starts, which were made by docking it at random sites. It then tried 64 changes to the lowest. Another learned potential relaxed 144 more starts. DFT relaxed 2 of the proposed structures.", "known_errors": ["Against 9 binding energies of H, O and small molecules on Ru, Rh and Ir, derived from measurements, the mean absolute error was 0.33 eV (29% of the mean size) in rev-vdW-DF2, 0.49 (43%) in r²SCAN+rVV10, 0.33 (29%) in optB88-vdW and 0.29 (25%) in RPBE. In rev-vdW-DF2, all of them were too strong. RPBE's error is mostly that of NH₃ and two alkanes, which it binds too weakly or not at all. In rev-vdW-DF2, 7 differences between them of over 0.2 eV (0.61 on average) were 25% off, and 100% had the right sign. So rev-vdW-DF2 missed our pass mark (0.2 eV and 25%, with differences under 50% off and 85% right in sign). Trends between faces are barely tested. No measured case had a halogen, a precursor or a large ligand, or was on Mo or a compound.", "A random 75 early fragments were searched again, about three times as hard and from another seed. In rev-vdW-DF2 that found a state over 0.1 eV lower (3% of a mean formation energy) in 6 of them, by at most 0.8 eV. The larger ones among them had had about 50 to 65 starts on PET-MAD, where later ones have 112."], "formation_energy_eV": {"reaction": "2 CH4(g) + NH3(g) → CH2NCH* + 4 H2(g)", "rev-vdW-DF2": 1.87, "r²SCAN+rVV10": 2.0, "optB88-vdW": 1.84, "RPBE": 3.02, "range": "1.18 eV, 54% of their mean size (0.16 eV without RPBE)", "signs": "agree"}, "in_rev-vdW-DF2": {"bonded": "C to 1 Ni and 1 Si; N to 1 Si; C to 1 Si", "bonds_to_the_slab_Å": {"C1–Si(s)": [1.9], "C1–Ni(s)": [2.18], "N3–Si(s)": [1.81], "C4–Si(s)": [2.02]}, "own_bonds_Å": {"C1–H2": 1.1, "C1–N3": 1.37, "N3–C4": 1.46, "C4–H5": 1.1, "C4–H6": 1.1}, "bader_charge_e": -1.76, "bader_charges_e": {"C1": -0.3, "H2": 0.05, "N3": -1.38, "C4": -0.22, "H5": 0.04, "H6": 0.04}, "work_function_eV": {"clean": 5.01, "with_it": 4.6}, "d_band_centre_of_the_bonded_atoms_when_clean_eV": -1.77, "largest_move_of_a_slab_atom_Å": 0.22, "poses_and_their_eV_above_it_on_the_structures_mesh": [["C to 1 Ni and 1 Si; N to 1 Si; C to 1 Si", 0.0], ["C to 1 Si (×2); N to 1 Si", 0.14]], "structure_Å": "C1 0.00 0.00 1.34; H2 0.61 -0.02 2.26; N3 -0.89 1.04 1.26; C4 -0.55 2.38 1.73; H5 0.24 2.35 2.50; H6 -1.45 2.88 2.13; Si(s) 0.06 -1.43 0.10; Ni(s) 1.61 0.23 -0.11; Si(s) -2.06 1.08 -0.11; Si(s) 0.10 3.44 0.14"}, "run_times": ["a search for a fragment's poses with the learned potential PET-MAD (86 atoms): 484 s on 16 vCPUs (AMD EPYC).", "relaxations with a learned potential, and not DFT (86 atoms): 24 s on one shared H100.", "rev-vdW-DF2 relaxation of a slab, 3 runs (80 to 86 atoms): 40 to 140 s each on 16 vCPUs (AMD EPYC, Intel Xeon).", "rev-vdW-DF2 single point on a slab, with a search for lower electronic states, 3 runs (80 to 86 atoms): 25 to 402 s each on 16 vCPUs (AMD EPYC, Intel Xeon).", "r²SCAN+rVV10 single point on a slab, with a search for lower electronic states, 2 runs (80 to 86 atoms): 216 to 243 s each on 16 vCPUs (Intel Xeon).", "optB88-vdW single point on a slab, with a search for lower electronic states, 2 runs (80 to 86 atoms): 48 to 90 s each on 16 vCPUs (Intel Xeon).", "RPBE single point on a slab, with a search for lower electronic states, 2 runs (80 to 86 atoms): 28 to 151 s each on 16 vCPUs (AMD EPYC, Intel Xeon).", "rev-vdW-DF2 force constants of an adsorbate by finite differences in the DFT code (86 atoms): 558 s on 16 vCPUs (AMD EPYC)."]}